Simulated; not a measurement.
{"formula": "WSe2", "space_group": "P6_3/mmc", "property": "point defect", "of": {"defect": "Rh on W's site"}, "method": {"name": "HSE06 supercell at one k-point, with the atoms relaxed from where r²SCAN+rVV10 left them after a search in PBEsol, and corrected for its size, with r²SCAN+rVV10's changes of energy in a larger supercell of 114 atoms", "program": "VASP 6.6.1, with our DFT code for the band gap and the permittivities, and pydefect 0.10.1 for the correction", "known_error": "Twelve levels of V to Ni in five semiconductors, none an oxide or halide, lay 0.2 eV too near the valence band on average and up to 0.75; those tests had no larger supercell, no relaxation in the hybrid and no 4d or 5d guest. This method failed a later check on impurities of many sorts, though it would have passed without the cases in Ge. It missed 11 of 52 measured levels, and we allowed at most a fifth. With each missed one put at a band edge, it was off by 17% of the gap on average, and a guess of mid-gap by 24%. That leaves out 54 more, which it hadn't settled or hadn't been run for. Of the 33 in hosts other than Ge it missed 2, and was off by 9%, against that guess's 24%."}, "notes": ["Charges from +3 to −3 were calculated, in a supercell of 54 atoms whose images lie 9.9 Å apart. There, at one mean-value k-point, away from Γ, VASP relaxed 33 defect structures with PBEsol, and then, with r²SCAN+rVV10, the best at each charge that the defect held. A relaxation stops, often at its first step in the second functional, once it is predicted to gain under 4 meV more in the first or 8 meV in the second, and that gain is counted. One that runs out of steps may have up to 50 meV left. The size correction (after Kumagai and Oba) uses a static permittivity of 6.4 to 14.6 by axis.", "Where Rh has a partly filled d or f shell, its levels are less sure, since its starting structures and spins come from semilocal functionals, and a hybrid too can misplace such a shell.", "Each charge's spin was chosen at a k-point that splits degenerate levels, and in PBEsol unless another came close there, so a higher one may be the true one. Only the nearest neighbours are listed, so longer bonds may be left out.", "The remaining notes are on the crystal's structure and ground state.", "The gap in r²SCAN+rVV10 is typically 20 to 30% too narrow, by our tests."], "caution": "Some of these results are doubtful; see the notes after them.", "values": {"host_band_gap_eV": 1.52, "stable_charges": [1, 0, -1], "transition_levels": [{"charges": "+1/0", "above_valence_band_eV": 0.55, "below_conduction_band_eV": 0.97}, {"charges": "0/-1", "above_valence_band_eV": 0.81, "below_conduction_band_eV": 0.71}], "capture_of_a_carrier": {"charge_before": -1, "captures": "hole", "zero_phonon_line_eV": 0.81, "relaxation_energy_eV": 0.15, "mean_phonon_energy_meV": 14, "huang_rhys_factor": null, "classical_barrier_to_nonradiative_capture_eV": 0.74, "emission_peak_if_radiative_eV": 0.66, "emission_width_at_300_K_eV": 0.21}}, "structure": {"cell": {"a": 3.3, "c": 13.149}, "sites": [["W", "2c", "1/3", "2/3", 0.25], ["Se", "4f", "1/3", "2/3", 0.6233]], "relaxed_in": "r²SCAN+rVV10", "starting_structure": "a measured one from the Crystallography Open Database"}, "ground_state": {"method": "r²SCAN+rVV10", "program": "our DFT code", "energy_above_hull_meV_per_atom": 0, "magnetic_order": "none"}, "notes_on_the_results": {"notes": ["VASP then relaxed the perfect cell and seven of the defect's structures in HSE06, on the same lattice but without dispersion forces. The perfect cell's atoms moved by up to 0.02 Å, which gained 0.13 eV, and the defect's structures were given the same moves beforehand. The valence-band top is the perfect cell's highest level, moved by r²SCAN's step from its k-point to the true top. The gap of 1.52 eV is HSE06's by our DFT code on r²SCAN's structure, plus the 0.02 eV by which relaxing widened it at the cell's k-point. These values leave out spin–orbit coupling, which narrows the ground state's gap by 0.08 eV.", "With r²SCAN+rVV10, VASP also relaxed the states that are stable or nearly so in a larger supercell, of 114 atoms whose images lie 14.4 Å apart, and corrected them likewise. That changed their energies by +0.21 eV at +2, +0.25 eV at +1, +0.23 eV at 0, +0.18 eV at −1, +0.11 eV at −2 and +0.31 eV at −3. HSE06 wasn't run in that cell, and its energies at those charges are given the same changes.", "As the Fermi level rises through the gap, the defect's charge goes from +1 to 0, then −1. (+1/0) lies 0.55 eV above the valence-band top and 0.97 eV below the conduction-band bottom. (0/−1) lies 0.81 eV above the valence-band top and 0.71 eV below the conduction-band bottom.", "Counting from the valence-band top, the study from r²SCAN+rVV10's energies, in HSE06's gap of 1.50 eV on r²SCAN's structure, has (+1/0) at 0.57 eV; (0/−1) at 0.77 eV; (−1/−2) at 1.39 eV.", "At a charge of −1, it has 5 Se at 2.38 to 2.58 Å and 1 W at 2.83 Å, where W had 6 Se at 2.52 Å (of which 1 Se is now 3.35 Å away), and lies 0.6 Å off the site. At a charge of 0, with one unpaired electron and 53% of the atoms' spin on two W, it has 6 Se at 2.44 to 2.50 Å, where W had 6 Se at 2.52 Å. At a charge of +1, it has 6 Se at 2.44 to 2.50 Å, where W had 6 Se at 2.52 Å.", "The defect's own relaxation in HSE06 gained 0.01 eV at +3, 0.01 eV at +2, 0.02 eV at +1, 0.01 eV at 0, 0.01 eV at −1, 0.01 eV at −2 and 0.01 eV at −3.", "At a charge of −1 the defect can capture a hole from the valence-band top, which frees 0.81 eV. The atoms then move, by 12.1 amu^½ Å in mass-weighted distance, and give 0.15 eV to phonons, so the emission peaks at 0.66 eV. By the forces that set off that motion, the phonons' mean energy is 14 meV, and so the Huang–Rhys factor is 10. That makes the band 0.11 eV wide at half its height in the cold, and 0.21 eV at 300 K. The two states' parabolas cross 0.74 eV up, which is the classical barrier to capture without light. Any error in HSE06's gap passes into these energies. Stiff modes rule the phonons' mean energy, and far softer ones the atoms' motion, so that Huang–Rhys factor can't be trusted. This isn't the light of a transition within Rh's own d or f shells, which wasn't calculated. In our one test, HSE06 put the emission of C in GaN 0.6 eV too low.", "In r²SCAN another spin lay about as low at a charge of 0. The hybrid may not have been run with that spin, so such a charge may be more stable than it seems here.", "The functionals r²SCAN+rVV10 and HSE06 agree that this defect can turn positive (a donor level) or negative (an acceptor level), but not on its charges: in r²SCAN+rVV10 it is stable at a charge of +1, 0, −1 and −2; in HSE06 at +1, 0 and −1. A level counts here however deep it is, and needn't dope the crystal. Of the levels that can be compared, (+1/0) differs most: r²SCAN+rVV10 and HSE06 put it 38% and 36% of the way up their gaps, and differ by 2% of the gap. These results aren't independent: the hybrid starts from r²SCAN+rVV10's structures and spins and tries no other charge, and r²SCAN+rVV10 takes HSE06's band edges. The defect wasn't calculated in DD-RSH-CAM.", "Across a series of dopants on W's site in this crystal, r²SCAN+rVV10, HSE06 and DD-RSH-CAM mostly agree on the trend of the levels that all three give as values. Among 15 dopants, 109 pairs of those levels have the same charges and lie at least 5% of the gap apart in some functional, and all three put 108 of these pairs in the same order. That leaves out any level that one of them doesn't settle, on which they may agree less. On whether a dopant can turn positive, negative, both or neither anywhere in the gap, they agree for 13 of the 15 whose stable charges all three give."]}, "run_times": {"this_property": ["Our DFT code, r²SCAN single point, 2 runs (6 atoms): 4 s (363 k-points) and 6 s (98 k-points) on 4 vCPUs.", "Our DFT code, r²SCAN single point with band energies, 3 runs (6 atoms): from 4 s (98 k-points, bands at 27 k-points) to 15 s (243 k-points, bands at 4 k-points) on 4 vCPUs, summing to 28 s.", "Our DFT code, HSE06 single point with band energies (6 atoms, 128 k-points, bands at 3 k-points): 21 s on 16 vCPUs (AMD EPYC).", "Our DFT code, r²SCAN DFPT Γ-point phonons, permittivity and Born charges with their ground state (6 atoms, 128 k-points, further k-points of its own for the field's response): 44 s on 4 vCPUs (AMD EPYC 9R45).", "pydefect, finite-size charge corrections, 48 runs: 2 to 4 s each on 4 vCPUs, summing to 2.3 min.", "Its runs, timed or not, include those on the perfect crystal, and the semilocal search for the defect's structures."]}}